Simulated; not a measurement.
{"series": "W(CH3C(CH2)(CH3)N)* → W* + CH3C(CH2)(CH3)N*, on the clean faces of conductors", "what_changes": "the face", "about": "These values are gathered from the members' own records, and the series may have further members that aren't given here. A pair of members is compared in the methods that have both. The methods disagree on it if two put it in opposite orders, each by more than any stated margin, and it's otherwise too close to tell if one is within that margin. Signs are counted likewise. A percentage is null where the mean size is within the margin. Agreement between methods doesn't show that they're right.", "quantities": [{"quantity": "the reaction's energy, in eV", "methods_and_checks": ["Plane-wave PAW DFT. rev-vdW-DF2 made the structures and vibrations, from starts that learned potentials proposed, and r²SCAN+rVV10, optB88-vdW and RPBE are single points on those structures. optB88-vdW is close kin to rev-vdW-DF2, so their agreement shows little, and RPBE has no dispersion, so it binds large fragments too weakly. A star marks what is adsorbed. Each fragment is alone in its cell on a clean face, where a film that grows is crowded and rough. Energies are electronic, with no zero-point energy unless they say so. Against 9 binding energies of H, O and small molecules on Ru, Rh and Ir, derived from measurements, the mean absolute error was 0.33 eV (29% of the mean size) in rev-vdW-DF2, 0.49 (43%) in r²SCAN+rVV10, 0.33 (29%) in optB88-vdW and 0.29 (25%) in RPBE. In rev-vdW-DF2, all of them were too strong. RPBE's error is mostly that of NH₃ and two alkanes, which it binds too weakly or not at all. In rev-vdW-DF2, 7 differences between them of over 0.2 eV (0.61 on average) were 25% off, and 100% had the right sign. So rev-vdW-DF2 missed our pass mark (0.2 eV and 25%, with differences under 50% off and 85% right in sign). Trends between faces are barely tested. No measured case had a halogen, a precursor or a large ligand, or was on Mo or a compound. In all 26 whole reactions that were checked against tabulated enthalpies (of metal halides, carbonyls and RuO₄), all four methods put the way from the gaseous precursor to the film too far uphill, by a mean 1.6 to 1.9 eV a molecule (47% to 57% of the mean size). Their spread doesn't show this error, and how it's shared among the steps is unknown."], "members": [{"member": "W(110)", "rev-vdW-DF2": -0.29, "r²SCAN+rVV10": -0.36, "optB88-vdW": -0.22, "RPBE": -0.25}, {"member": "tetragonal WSi₂(112)", "rev-vdW-DF2": 0.52, "r²SCAN+rVV10": 0.48, "optB88-vdW": 0.51, "RPBE": 0.93}], "agreement": {"margin": 0.05, "all methods but RPBE": {"on_each_member's_sign": {"agree": 2, "disagree": 0}, "on_each_pair's_order": {"agree": 1, "disagree": 0}}, "all methods": {"on_each_member's_sign": {"agree": 2, "disagree": 0}, "on_each_pair's_order": {"agree": 1, "disagree": 0}}, "r²SCAN+rVV10 against rev-vdW-DF2": {"on_each_member's_sign": {"agree": 2, "disagree": 0}, "on_each_pair's_order": {"agree": 1, "disagree": 0}, "mean_difference": -0.055, "mean_absolute_difference_as_percent_of_the_mean_size": 13.6, "mean_absolute_difference_in_changes_between_members_as_percent_of_their_mean_size": 3.7}, "optB88-vdW against rev-vdW-DF2": {"on_each_member's_sign": {"agree": 2, "disagree": 0}, "on_each_pair's_order": {"agree": 1, "disagree": 0}, "mean_difference": 0.03, "mean_absolute_difference_as_percent_of_the_mean_size": 9.9, "mean_absolute_difference_in_changes_between_members_as_percent_of_their_mean_size": 9.9}, "RPBE against rev-vdW-DF2": {"on_each_member's_sign": {"agree": 2, "disagree": 0}, "on_each_pair's_order": {"agree": 1, "disagree": 0}, "mean_difference": 0.225, "mean_absolute_difference_as_percent_of_the_mean_size": 55.6, "mean_absolute_difference_in_changes_between_members_as_percent_of_their_mean_size": 45.7}}}, {"quantity": "the barrier, as the rise from the reactants to the highest of them, the top and the products, in eV", "methods_and_checks": ["Plane-wave PAW DFT. rev-vdW-DF2 made the structures and vibrations, from starts that learned potentials proposed, and r²SCAN+rVV10, optB88-vdW and RPBE are single points on those structures. optB88-vdW is close kin to rev-vdW-DF2, so their agreement shows little, and RPBE has no dispersion, so it binds large fragments too weakly. A star marks what is adsorbed. Each fragment is alone in its cell on a clean face, where a film that grows is crowded and rough. Energies are electronic, with no zero-point energy unless they say so. Against 15 barriers of small molecules on Ru, Rh, Ir and NiAl, derived from measurements (three are those of functionals that match molecular beams, one of them RPBE), the mean absolute error was 0.41 eV (46% of the mean size) in rev-vdW-DF2, 0.50 (55%) in r²SCAN+rVV10, 0.35 (39%) in optB88-vdW and 0.16 (18%) in RPBE. On average rev-vdW-DF2 put the 7 from the gas 0.56 eV (77%) too low, the 5 splittings on the surface 0.29 eV (31%) too low and the 3 recombinations 0.28 eV (22%) too high. In rev-vdW-DF2, 29 differences between them of over 0.2 eV (0.87 on average) were 58% off, and 86% had the right sign. So rev-vdW-DF2 missed our pass mark (0.2 eV and 25%, with differences under 50% off and 85% right in sign). RPBE met it. Trends between faces are barely tested. No measured case had a halogen, a precursor or a large ligand, or was on Mo or a silicide. In all 26 whole reactions that were checked against tabulated enthalpies (of metal halides, carbonyls and RuO₄), all four methods put the way from the gaseous precursor to the film too far uphill, by a mean 1.6 to 1.9 eV a molecule (47% to 57% of the mean size). Their spread doesn't show this error, and how it's shared among the steps is unknown."], "members": [{"member": "W(110)", "note": "The saddle's mode hardly changes the reacting W–C distance, so it's mainly another motion, such as a turn, a slide or an approach to the slab.", "rev-vdW-DF2": 0.15, "r²SCAN+rVV10": 0.14, "optB88-vdW": 0.16, "RPBE": 0.21}, {"member": "tetragonal WSi₂(112)", "note": "On a rigid slab the saddle has no imaginary mode, so its lowest one is left out of the rates. ", "rev-vdW-DF2": 1.56, "r²SCAN+rVV10": 1.59, "optB88-vdW": 1.57, "RPBE": 2.07}], "agreement": {"margin": 0.05, "all methods but RPBE": {"on_each_member's_sign": {"agree": 2, "disagree": 0}, "on_each_pair's_order": {"agree": 1, "disagree": 0}}, "all methods": {"on_each_member's_sign": {"agree": 2, "disagree": 0}, "on_each_pair's_order": {"agree": 1, "disagree": 0}}, "r²SCAN+rVV10 against rev-vdW-DF2": {"on_each_member's_sign": {"agree": 2, "disagree": 0}, "on_each_pair's_order": {"agree": 1, "disagree": 0}, "mean_difference": 0.01, "mean_absolute_difference_as_percent_of_the_mean_size": 2.3, "mean_absolute_difference_in_changes_between_members_as_percent_of_their_mean_size": 2.8}, "optB88-vdW against rev-vdW-DF2": {"on_each_member's_sign": {"agree": 2, "disagree": 0}, "on_each_pair's_order": {"agree": 1, "disagree": 0}, "mean_difference": 0.01, "mean_absolute_difference_as_percent_of_the_mean_size": 1.2, "mean_absolute_difference_in_changes_between_members_as_percent_of_their_mean_size": 0.0}, "RPBE against rev-vdW-DF2": {"on_each_member's_sign": {"agree": 2, "disagree": 0}, "on_each_pair's_order": {"agree": 1, "disagree": 0}, "mean_difference": 0.285, "mean_absolute_difference_as_percent_of_the_mean_size": 33.3, "mean_absolute_difference_in_changes_between_members_as_percent_of_their_mean_size": 31.9}}}]}